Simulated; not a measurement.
{"formula": "CsYTe4", "space_group": "P4/nbm", "property": "spin–orbit splittings at the band edges", "method": {"name": "r²SCAN with spin–orbit coupling", "program": "dft", "known_error": "In our tests on 11 semiconductors with no atom heavier than tellurium, r²SCAN's split-off energies were typically 5% under the measured ones (in Carrier and Wei, arXiv:cond-mat/0403409), while its gaps are usually too narrow, and its spin splittings have had only one test against measurement (Sakano et al., arXiv:1205.3005)."}, "notes": ["The bands, and so the gap, were made self-consistent with spin–orbit coupling, with no atom moved.", "The crystal has an inversion, which with time reversal keeps every level twofold, so no band's spins are split.", "Coordinates of k are in the reciprocal axes of the conventional cell."], "caution": "The crystal's structure or ground state is in some doubt; see the notes after the results.", "structure": {"origin_choice": 2, "cell": {"a": 6.856, "c": 9.4}, "sites": [["Cs", "2a", 0.25, 0.25, 0], ["Y", "2b", 0.25, 0.25, 0.5], ["Te", "8m", 0.1055, 0.8945, 0.3063]], "relaxed_in": "r²SCAN+rVV10", "starting_structure": "a calculated one, made by putting other elements into a structure from the Materials Project or the Crystallography Open Database and relaxing it with the learned potential PET-OMat"}, "values": {"r²SCAN_gap_without_the_coupling_eV": 0.37, "r²SCAN_gap_with_the_coupling_eV": 0.33, "valence_top_at": "Γ", "conduction_bottom_at": "near k = (0.28, 0.28, 0)", "valence_spin_splitting_meV": 0, "valence_spin_splitting_coefficient_α_eV_Å": 0, "conduction_spin_splitting_meV": 0, "conduction_spin_splitting_coefficient_α_eV_Å": 0}, "ground_state": {"method": "r²SCAN+rVV10", "program": "dft", "energy_above_hull_meV_per_atom": 0, "magnetic_order": "none"}, "notes_on_the_results": {"notes": ["Without the coupling, neither edge is a threefold level that lies clear of the other bands, so no split-off energy is given.", "The remaining notes are on the crystal's structure and ground state.", "In r²SCAN+rVV10, a gap as narrow as this crystal's is often half the real one, or less."]}, "run_times": {"this_property": ["r²SCAN single point, 2 runs (12 atoms): 13 s (36 k-points) and 21 s (96 k-points) on 4 vCPUs (Intel Xeon).", "r²SCAN single point with band energies (12 atoms, 64 k-points, bands at 39 k-points): 12 s on 16 vCPUs (Intel Xeon).", "r²SCAN single point with band energies (12 atoms, 64 k-points, bands at 10 k-points): 24 s on 4 vCPUs (Intel Xeon).", "r²SCAN+SOC single point with band energies (12 atoms, 36 k-points, with a search for the band edges over many further k-points): 30 s on 16 vCPUs (Intel Xeon).", "Together these used 15 vCPU-minutes."]}}